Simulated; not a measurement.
{"property": "the formation energy and dipole of a step, from a vicinal face", "crystal": "fcc Ir", "terrace": "(111)", "step": "the B step (close-packed, with a triangular microfacet)", "vicinal_face": "(775)", "PBEsol_sizes_ang": {"terraces' width": 14.88, "step's period": 2.71, "step's height": 2.21}, "series": ["The B step (close-packed, with a triangular microfacet) on Ir(111), by the terraces' width", "The B step (close-packed, with a triangular microfacet) between (111) terraces, on the (775) faces of fcc crystals, by the crystal"], "method": "Plane-wave PAW DFT in VASP 6.6.1, in r²SCAN+rVV10, PBEsol, RPBE and LDA, with the dataset Ir (made for PBE), a cutoff of 400 eV and 0.3 eV of first-order Methfessel–Paxton smearing, from which the energies are extrapolated to none. In rVV10, b is 11.95. PBEsol relaxed the atoms, keeping their symmetry, until no force passed 0.009 eV/Å, with rough real-space projectors and 19 k-points in the whole zone. Each method's energy is a single point on that structure, stretched to the method's own bulk lattice, on 96 k-points in PBEsol and as dense a mesh in the others. Each slab's energy includes a small correction for the truncation of its Ewald sum. The runs have no spin. There is no spin–orbit, zero-point or thermal term. No reconstruction was tried, though some real faces and edges have one.", "definitions": "A vicinal face is a regular staircase of terraces and steps, each one layer high. The step's energy is the face's energy less that of its terraces, for each period or length of step, so it includes the steps' interaction at this spacing. The terraces' part is read from a straight line through the energies of relaxed flat slabs of 4 to 12 layers, whose single points have 1681 k-points, at as many Ir atoms for the area projected on the terrace. That fit, and the mean that gives the terrace's work function, weight the thicker slabs more. The dipole is the fall in the work function from the flat terrace's, times the face's area for each period of step and the vacuum's permittivity, and is positive with its positive end outward. Each slab was cut from the bulk crystal with a centre of inversion, so that its two faces are alike, and no atom is held. Lengths are in Å, and atoms are listed from the outermost in. Neighbours are those within 3.25 Å as cut. An atom's move and the mean change in its distances to them are from the slab as cut. Its d centre is the mean energy of its filled d states, relative to the Fermi level.", "known_errors": "This method missed our check against 13 measured step energies, some of which are free energies at high temperature. r²SCAN+rVV10's median error was 17% (PBEsol 11%, LDA 14%, RPBE 41%), within our mark of 20%, but only 61% of clearly different pairs came in the right order, where we asked for 80%. Its eight values on Cu, Ag, Pt and Pb were all within 20%, and two on TiN(100) within 31%. On Nb(110) it was five times the measured value, whose surface probably held oxygen. Its dipoles were 28% under the measured one on Cu(111), and 76% under on Pt(111). In PBEsol tests, steps' energies on Cu(111), Cu(100), Ru(0001), Mo(110) and Ir(111) stayed within ±1.5% in slabs 16 to 24 Å thick. Al's were up to 17% higher at 18 Å than at 24 Å with a denser k-mesh and wider smearing, and their dipoles were up to 3.5 times as large, or of the other sign. From 24 to 36 Å, four of Al's then stayed within ±3%, though their dipoles still moved by 10 to 28%. One on Ir(110) varied by ±9% from 18 to 30 Å, one on Pb(100) by ±10% from 18 to 24 Å, and one on Pb(111) by ±13% from 18 to 36 Å. On wide terraces of Cu and Ag, a k-mesh 1.7 times as dense each way moved them by 1 to 3%. Relaxing in each method moved those on Cu, Ru, Mo and TiN(100) by at most 0.5%. None of 13 steps found a lower structure when shaken in a cell twice as long.", "step_energy_meV_per_period": {"r²SCAN+rVV10": 646, "PBEsol": 648, "RPBE": 517, "LDA": 674}, "step_energy_meV_per_ang": {"r²SCAN+rVV10": 237.4, "PBEsol": 238.8, "RPBE": 188.1, "LDA": 249.3}, "agreement": "The methods agree on its sign, and their range is 25% of their mean.", "changes_in_PBEsol's_energy_per_period_in_numerical_checks": {"a slab about 13 Å thick in place of 18": "+35 meV (5%)", "a k-mesh about 1.25 times as coarse each way": "-4 meV (1%)", "the two flat slabs of the nearest thicknesses in place of the line through all": "+6 meV (1%)"}, "trial_with_spin": "In r²SCAN+rVV10, on the relaxation's k-mesh and begun with 1 μB on each transition-metal atom, the thinner slab kept no moment over 0.05 μB.", "vicinal_face's_surface_energy_J_per_m2": {"r²SCAN+rVV10": 3.101, "PBEsol": 2.893, "RPBE": 2.242, "LDA": 3.041}, "vicinal_face's_work_function_eV": {"r²SCAN+rVV10": 5.42, "PBEsol": 5.44, "RPBE": 5.17, "LDA": 5.67}, "step_dipole_debye_per_period": {"r²SCAN+rVV10": 0.223, "PBEsol": 0.209, "RPBE": 0.202, "LDA": 0.203}, "change_in_PBEsol's_dipole_on_the_thinner_slab": "+0.009 debye (5%)", "in_PBEsol": {"missing_neighbours_per_period_beyond_the_terraces'": 2.0, "estimate_from_the_terrace's_energy_and_square_roots_of_neighbour_counts_meV_per_period": 793, "fall_in_the_step's_energy_by_relaxation_meV_per_period": 187, "slab": {"face": "(775)", "atoms": {"Ir": 51}, "thickness_in_the_terrace's_layers": 8.1, "cell_ang": [[2.712, 0.0, 0.0], [1.356, 15.039, 0.0], [0.0, 0.0, 29.3]], "upper_face's_atoms_that_lack_neighbours": ["Ir at 2.71 12.83 23.17; 7 neighbours; moved by +0.00 -0.13 -0.12; bonds -2.3%; d centre -2.91 eV", "Ir at 1.36 10.60 22.87; 9 neighbours; moved by +0.00 -0.04 -0.08; bonds -1.3%; d centre -3.27 eV", "Ir at 2.71 8.31 22.53; 9 neighbours; moved by +0.00 +0.00 -0.08; bonds -0.8%; d centre -3.18 eV", "Ir at 1.36 5.99 22.19; 9 neighbours; moved by +0.00 -0.01 -0.07; bonds -0.7%; d centre -3.16 eV", "Ir at 2.71 3.69 21.85; 9 neighbours; moved by +0.00 +0.02 -0.06; bonds -0.8%; d centre -3.18 eV", "Ir at 1.36 1.39 21.52; 9 neighbours; moved by +0.00 +0.04 -0.05; bonds -0.8%; d centre -3.23 eV", "Ir at 1.36 14.11 21.30; 11 neighbours; moved by +0.00 +0.05 +0.08; bonds +0.3%; d centre -3.54 eV"]}}, "terrace's_surface_energy_J_per_m2": {"r²SCAN+rVV10": 2.881, "PBEsol": 2.668, "RPBE": 2.066, "LDA": 2.805}, "terrace's_work_function_eV": {"r²SCAN+rVV10": 5.63, "PBEsol": 5.63, "RPBE": 5.35, "LDA": 5.86}, "bulk_lattices_ang": {"r²SCAN+rVV10": {"a": 3.848}, "PBEsol": {"a": 3.835}, "RPBE": {"a": 3.888}, "LDA": {"a": 3.826}}, "run_times": ["r²SCAN+rVV10 fit of a bulk lattice, in VASP (1 atoms): 113 s on 16 vCPUs (AMD EPYC).", "PBEsol fit of a bulk lattice, in VASP (1 atoms): 34 s on 16 vCPUs (AMD EPYC).", "RPBE fit of a bulk lattice, in VASP (1 atoms): 33 s on 16 vCPUs (AMD EPYC).", "LDA fit of a bulk lattice, in VASP (1 atoms): 56 s on 16 vCPUs (AMD EPYC).", "PBEsol relaxation of a slab, in VASP, 2 runs (37 to 51 atoms): 420 to 1,316 s each on 32 vCPUs (AMD EPYC).", "r²SCAN+rVV10 single point of a slab, in VASP, 2 runs (37 to 51 atoms): 694 to 2,464 s each on 32 vCPUs (AMD EPYC).", "PBEsol relaxation of a slab, in VASP, 9 runs (4 to 12 atoms): 45 to 435 s each on 16 vCPUs (AMD EPYC, Intel Xeon).", "r²SCAN+rVV10 single point of a slab, in VASP, 9 runs (4 to 12 atoms): 92 to 1,298 s each on 16 vCPUs (AMD EPYC, Intel Xeon).", "PBEsol single point of a slab, in VASP, 3 runs (37 to 51 atoms): 744 to 1,622 s each on 32 vCPUs (AMD EPYC).", "PBEsol single point of a slab, in VASP, 13 runs (4 to 12 atoms): 43 to 343 s each on 16 vCPUs (AMD EPYC, Intel Xeon).", "RPBE single point of a slab, in VASP, 2 runs (51 atoms): 1,431 to 1,862 s each on 32 vCPUs (AMD EPYC).", "RPBE single point of a slab, in VASP, 10 runs (4 to 12 atoms): 36 to 420 s each on 16 vCPUs (AMD EPYC, Intel Xeon).", "LDA single point of a slab, in VASP (51 atoms): 1,873 s on 32 vCPUs (AMD EPYC).", "LDA single point of a slab, in VASP, 14 runs (4 to 12 atoms): 27 to 483 s each on 16 vCPUs (AMD EPYC, Intel Xeon)."]}